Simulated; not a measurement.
{"formula": "ZnIn2Ga", "space_group": "R3m", "property": "Bader charges", "method": {"name": "r²SCAN, with Bader's analysis of the density", "program": "our DFT code", "known_error": "In our tests on over 100 crystals, our DFT code's and VASP's mean charges of an element differed by 0.01 e in the median, and by about 0.3 e at most, in perchlorates, where our DFT code's match a calculation with all the electrons."}, "notes": ["A Bader charge is not an oxidation state: in a salt it's usually smaller, and in an alloy it also counts how the atoms share the space.", "Our own script averages the atoms' charges, and gives any maximum of the density on a bond between two like atoms of a non-metal or metalloid to those atoms.", "Electrons between the atoms, as in an electride, count as an atom's unless the density has a maximum there."], "structure": {"cell": {"a": 4.284, "c": 17.06}, "sites": [["Zn", "3a", 0, 0, 0], ["In", "3a", 0, 0, 0.2003], ["In", "3a", 0, 0, 0.4194], ["Ga", "3a", 0, 0, 0.627]], "relaxed_in": "r²SCAN", "starting_structure": "a calculated one from the Alexandria database"}, "values": {"mean_charges_e": {"Zn": -0.11, "In": 0.17, "Ga": -0.22}, "mean_basin_volumes_Å3": {"Zn": 17.6, "In": 26.2, "Ga": 20.3}}, "ground_state": {"method": "r²SCAN", "program": "our DFT code", "energy_above_hull_meV_per_atom": 77, "magnetic_order": "none"}, "notes_on_the_results": {"notes": ["The remaining notes are on the crystal's structure and ground state.", "The crystal's relaxation began in space group Cm with 4 atoms in the primitive cell, and ended within 0.03 Å of the higher symmetry of space group R3m."]}, "run_times": {"this_property": ["Our DFT code, r²SCAN single point with Bader charges (4 atoms, 2,560 k-points): 33 s on 4 vCPUs (AMD EPYC)."]}}